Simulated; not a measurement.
{"title": "Self-diffusion of Pd in Pd₂Si, by Pd vacancies", "series": ["Guests in Pd₂Si, on the Pd site"], "method": "Plane-wave PAW DFT in our DFT code, in a neutral periodic cell of the ideal crystal, of fixed size, at 0 K, with no zero-point energy or spin–orbit coupling. The learned potential PET-OMat-S 1.0 proposed starting structures, and gives none of the values. r²SCAN relaxed them with quicker settings: a 2×2×2 k-mesh, a smearing of 0.2 eV, coarser grids, larger cores for a host's late metals, and plane waves that fade out around 390 eV. r²SCAN's energies are single points at those structures, on a 6×6×5 mesh (interpolated from a coarser one) with that cutoff at 390 eV and a search for lower electronic and magnetic states, and are extrapolated from a smearing of 0.1 eV to none. PBEsol, RPBE and optB86b-vdW gave single points on the coarse mesh, with spin only where r²SCAN has moments and with those structures stretched to each one's own lattice, and take r²SCAN's correction for the mesh.", "search": "The potential found 20 forms and tried 91 paths between them. r²SCAN then made 19 relaxations, screened the saddles that could matter by single points, and made 14 climbing-image elastic bands, from bent starts. No saddle's vibrations were calculated. The search allows one vacancy, within 5.1 Å of the guest, and at most one host atom on a wrong site, so it leaves out clusters of vacancies. This is diffusion through the perfect lattice, while in a real film grain boundaries are often much faster.", "definitions": "The guest is one marked atom of the host's. The migration barrier is the highest saddle of the lowest path found on which the guest can travel without end, over the defect's lowest form. The activation energy also has the cost of making the vacancy. A removed host atom goes to a reservoir at either of two limits. Each is where the host meets that pure element (face-centred cubic Pd; diamond-cubic Si) or, if that comes first, where the other element's vacancies cost nothing. Each method has its own limits, which are named as in r²SCAN. These are outer bounds, which ignore antisites, the host's other compounds and any that the guest would form. A relaxation volume is by how much the defect would swell the crystal at a fixed shape (which the bulk modulus also assumes), and directions are on the conventional cell's three axes.", "known_errors": "Against measurements, the main method's activation energies with equilibrium vacancies, taken at a pure element's chemical potential or midway between the two and not at these records' narrower limits, were 51% off on average (2.25 eV, and at worst 101% too high, for Mo in MoSi₂) for 10 cases in TiC, ZrC, NbC, NiAl, MoSi₂, TiSi₂, CoSi₂ and TiN, and 9 were too high. That misses our mark for the values. The other functionals erred alike. The cell's size and the search's limits explain a part. The rest, which wasn't tested, is probably that real samples are off stoichiometry, and diffuse by clusters of defects or along boundaries. So diffusion in a real film may be many decades faster. The barrier wasn't checked apart from the other terms. In tests, a final mesh 1.6 times as dense moved 9 barriers by 0.01 eV on average (0.4% of their size, and 0.03 eV at most), and 21 vacancies' formation energies by 0.03 eV on average (1.4% of their size, and 0.13 eV at most). Cells of twice the size moved 14 barriers by 0.09 eV on average (3.0% of their size, and 0.39 eV at most), and 12 vacancies' formation energies by 0.07 eV on average (2.3% of their size, and 0.29 eV at most). VASP in our DFT code's place moved 7 barriers by 0.01 eV on average (0.3% of their size, and 0.02 eV at most), and 4 vacancies' formation energies by 0.01 eV on average (0.3% of their size, and 0.02 eV at most). The search can miss a lower path or form. Of 53 routes that a test searched again, twice as hard and with other potentials, 4 ended with a saddle or a resting form over 0.1 eV lower, and 2 with one that much higher, by up to 23% of the barrier. ", "host": {"name": "Pd₂Si", "structure": "Fe₂P type", "space_group": "P-62m (189)", "r²SCAN lattice constants, Å": [6.468, 6.468, 3.505], "r²SCAN bulk modulus, GPa": 194, "supercell": "108 sites, at least 11.2 Å from their images", "formation energy, eV per atom": {"r²SCAN": -0.69, "PBEsol": -0.76, "RPBE": -0.66, "optB86b-vdW": -0.67}, "r²SCAN mean Bader charges, e": {"Pd": -0.39, "Si": 0.78}, "r²SCAN chemical potentials, in eV from the pure elements'": {"Pd-rich": {"Pd": 0.0, "Si": -2.08}, "Si-rich": {"Pd": -1.04, "Si": 0.0}}}, "values": {"vacancy's formation energy, eV": {"against pure Pd": {"r²SCAN": 1.58, "PBEsol": 1.71, "RPBE": 1.44, "optB86b-vdW": 1.64}, "Pd-rich": {"r²SCAN": 1.58, "PBEsol": 1.71, "RPBE": 1.44, "optB86b-vdW": 1.64}, "Si-rich": {"r²SCAN": 0.54, "PBEsol": 0.57, "RPBE": 0.45}}, "activation energy with equilibrium vacancies, eV": {"Pd-rich": {"r²SCAN": 2.47, "PBEsol": 2.86, "RPBE": 2.25, "optB86b-vdW": 2.65}, "Si-rich": {"r²SCAN": 1.44, "PBEsol": 1.71, "RPBE": 1.26, "optB86b-vdW": 1.64}}, "directions": "That barrier is for travel in all three dimensions."}, "the lowest form, in r²SCAN": {"form": "The guest is on a site of Pd, 0.05 Å from its centre. Empty site: Pd (4.9 Å from the guest).", "guest's nearest atoms' distances, Å": {"Si": [2.54, 2.61, 2.64, 2.64, 2.7], "Pd": [2.83, 2.84, 2.85, 2.86, 2.86, 2.87]}, "guest's Bader charge, e": -0.24, "guest's Bader volume, Å³": 15.9, "guest's moment, μB": 0.0, "relaxation volume, Å³": -2.8, "atoms around the guest (x y z from it, Å)": "Si -2.54 0.01 0.03; Si 0.66 1.89 -1.68; Si 0.69 -1.82 -1.77; Si 0.69 -1.83 1.77; Si 0.69 1.91 1.79; Pd 2.20 0.05 1.77; Pd 2.21 0.06 -1.78; Pd -1.69 -1.45 -1.78; Pd -1.69 -1.46 1.78; Pd -1.73 1.53 -1.69; Pd -1.68 1.51 1.77; Pd 2.62 -2.15 0.02; Pd -0.59 -3.36 0.00; Pd 2.65 2.24 -0.01; Pd -0.02 0.18 -3.48; Pd -0.58 3.44 0.03"}, "the highest saddle, in r²SCAN": {"on a hop in which": "an atom of Pd moves 3.29 Å", "that atom's nearest atoms' distances, Å": {"Si": [2.39, 2.39], "Pd": [2.76, 2.76, 2.76, 3.03, 3.03, 3.05, 3.05]}, "guest's nearest atoms' distances, Å": {"Si": [2.42, 2.44, 2.45, 2.52], "Pd": [2.82, 2.83, 2.88, 2.91, 3.01, 3.03, 3.03, 3.04]}, "guest's Bader charge, e": -0.43, "guest's Bader volume, Å³": 16.7, "guest's moment, μB": 0.0, "relaxation volume, Å³": 3.3, "atoms around the guest (x y z from it, Å)": "Si -1.48 1.79 0.65; Si -1.44 -1.97 0.05; Si 1.74 -0.04 -1.72; Si 1.78 -0.12 1.78; Pd -2.17 -0.25 1.78; Pd 0.35 -2.22 -1.72; Pd 0.64 2.16 1.80; Pd 0.44 -2.25 1.78; Pd 2.55 -1.61 0.01; Pd -1.79 1.74 -1.71; Pd 2.72 1.33 0.09; Pd 0.90 2.34 -1.72; Pd 0.00 0.00 -3.43"}, "path": {"about": "Energies here are r²SCAN's with the quicker settings, over form A, which is the lowest with the final ones. These hops can be repeated without end, and each round advances the guest by 3.51 Å along [0 0 1] on average.", "forms": {"A": {"energy, eV": 0.0, "form": "The guest is on a site of Pd, 0.05 Å from its centre. Empty site: Pd (4.9 Å from the guest)."}, "B": {"energy, eV": 0.03, "form": "The guest is on a site of Pd, 0.03 Å from its centre. Empty site: Pd (4.7 Å from the guest)."}, "C": {"energy, eV": 0.0, "form": "The guest is on a site of Pd, 0.15 Å from its centre. Empty site: Pd (3.4 Å from the guest)."}, "D": {"energy, eV": 0.0, "form": "The guest is on a site of Pd, 0.04 Å from its centre. Empty site: Pd (3.5 Å from the guest)."}, "E": {"energy, eV": 0.03, "form": "The guest is on a site of Pd, 0.18 Å from its centre. Empty site: Pd (2.7 Å from the guest)."}, "F": {"energy, eV": 0.0, "form": "The guest is on a site of Pd, 0.06 Å from its centre. Empty site: Pd (2.8 Å from the guest)."}, "G": {"energy, eV": 0.0, "form": "The guest is on a site of Pd, 0.05 Å from its centre. Empty site: Pd (4.8 Å from the guest)."}, "H": {"energy, eV": 0.01, "form": "The guest is on a site of Pd, 0.02 Å from its centre. Empty site: Pd (4.2 Å from the guest)."}}, "hops": [{"from": "A", "to": "B", "in which": "an atom of Pd moves 2.6 Å", "top, eV": 0.82}, {"from": "B", "to": "C", "in which": "an atom of Pd moves 2.6 Å", "top, eV": 0.82}, {"from": "C", "to": "B", "in which": "an atom of Pd moves 2.6 Å", "top, eV": 0.82}, {"from": "B", "to": "A", "in which": "an atom of Pd moves 2.6 Å", "top, eV": 0.82}, {"from": "A", "to": "D", "in which": "an atom of Pd moves 3.28 Å", "top, eV": 0.91}, {"from": "D", "to": "E", "in which": "an atom of Pd moves 2.6 Å", "top, eV": 0.82}, {"from": "E", "to": "F", "in which": "the guest moves 2.6 Å", "top, eV": 0.82}, {"from": "F", "to": "G", "in which": "an atom of Pd moves 3.29 Å", "top, eV": 0.93}, {"from": "G", "to": "H", "in which": "an atom of Pd moves 2.6 Å", "top, eV": 0.83}, {"from": "H", "to": "G", "in which": "an atom of Pd moves 2.6 Å", "top, eV": 0.83}, {"from": "G", "to": "F", "in which": "an atom of Pd moves 3.29 Å", "top, eV": 0.93}, {"from": "F", "to": "E", "in which": "the guest moves 2.6 Å", "top, eV": 0.82}, {"from": "E", "to": "D", "in which": "an atom of Pd moves 2.6 Å", "top, eV": 0.82}, {"from": "D", "to": "A", "in which": "an atom of Pd moves 3.28 Å", "top, eV": 0.91}]}, "run_times": ["r²SCAN relaxation of the perfect supercell, in our DFT code (108 atoms): 83 s on 16 vCPUs (AMD EPYC).", "r²SCAN single points at the full cutoff, on the fine mesh with a search for lower electronic states, and on the coarse mesh, in our DFT code, 10 runs (107 to 108 atoms): 26 to 35 s each on one H100.", "single points in PBEsol, RPBE, optB86b-vdW, in our DFT code, 3 runs (107 to 108 atoms): 11 to 34 s each on one H100.", "relaxations of a reference crystal or molecule in each functional, in our DFT code, 6 runs (1 to 9 atoms): 5 to 43 s each on 8 vCPUs (AMD EPYC, Intel Xeon).", "a search for forms and paths with the learned potential PET-OMat-S 1.0, which only proposes structures (107 atoms): 624 s on 8 vCPUs (AMD EPYC).", "a stretch of the search for the lowest path, which is many r²SCAN relaxations and elastic bands, in our DFT code (107 atoms): 307 s on one H100.", "a search for single sites' forms with the learned potential PET-OMat-S 1.0, which only proposes structures (107 atoms): 696 s on 4 vCPUs (Intel Xeon).", "r²SCAN relaxations of one site, in our DFT code (107 atoms): 579 s on 8 vCPUs (Intel Xeon)."]}